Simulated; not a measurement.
{"material": "PtSeS on MoSeTe", "family": "stacked monolayers of transition-metal dichalcogenides", "design": {"first": "MoSeTe", "second": "PtSeS"}, "what": "The band offsets of one monolayer on another. The barrier for an electron is the second sheet's conduction edge less the first's, and for a hole the first's valence edge less the second's. Where a sheet's two faces are of different elements, the one named last faces the other sheet. A polar sheet's free structure may be given either way up. No sheet's stability was tested. Structures are Cartesian, in Å.", "method": "Each free sheet is relaxed in r²SCAN+rVV10 within its structure type, after a rough relaxation in PBEsol. Its band edges against the vacuum are HSE06's, with r²SCAN's shift by spin–orbit coupling. A slightly strained common cell, relaxed in r²SCAN+rVV10, adds the dipole that joining makes. It stands for a twisted or incommensurate stack, on which the spacing and binding depend. The sheets' mixing of states and screening of each other are left out, as are excitons, and an alloy is one ordered cell. All is in VASP, without spin polarisation.", "check_against_measurements": {"summary": "Five measured barriers for electrons, all between dichalcogenides of Mo, W or Pt, were missed by 0.07 eV on average, and the difference between two that share a sheet by 0.13 eV, against 0.29 for predicting no change. Three are differences of excitons' energies that neglect their binding, so are probably too small (Baranowski 2017, Catanzaro 2023, Zhao 2024), one is converted from a valence offset (Li 2021, with Goryca 2019's gaps), and the only one from tunnelling spectra was missed by 0.26 eV (Zhang 2025). No polar sheet, no sheet of Zr, Hf or Pd, and no gap or binding energy was checked.", "properties": {"barrier for electrons": {"bar": "missed, with only five measured junctions and four independent changes, where it asks for six of each (their error in a change was 0.13 eV, against 0.29 for predicting none)", "least_change_taken_as_resolved": "0.3 eV"}}, "failed": {"barrier for holes": "an error in a change of 1.12 eV, against a bar of 0.35 and 1.07 for predicting no change, mostly through three doubtful measurements among nine"}}, "first": {"name": "MoSeTe", "formula": "MoTeSe", "structure_type": "trigonal prisms, like MoS₂", "edges_against_the_facing_vacuum_eV": {"r2SCAN": {"valence": -4.926, "conduction": -3.547}, "HSE06": {"valence": -5.104, "conduction": -3.388}, "HSE06_with_spin_orbit_shift": {"valence": -4.988, "conduction": -3.395}}, "edges_in_this_cell's_zone": ["K", "K"], "gap_eV": 1.592, "least_direct_gap_eV": 1.592, "vacuum_rise_from_far_to_facing_side_eV": -0.82, "before_relaxing": {"symbols": ["Se", "Mo", "Te"], "cell": [[3.3536, 0.0, 0.0], [-1.6768, 2.904303, 0.0], [0.0, 0.0, 17.613473]], "positions": [[-0.0, 1.936202, 7.0], [0.0, 0.0, 8.674731], [-0.0, 1.936202, 10.613473]]}, "relaxed": {"symbols": ["Se", "Mo", "Te"], "cell": [[3.423682, 0.0, 0.0], [-1.711841, 2.964995, 0.0], [0.0, 0.0, 17.458476]], "positions": [[-0.0, 1.976664, 7.0], [-0.0, 0.0, 8.606471], [-0.0, 1.976664, 10.458476]]}}, "second": {"name": "PtSeS", "formula": "PtSeS", "structure_type": "octahedra, like CdI₂", "edges_against_the_facing_vacuum_eV": {"r2SCAN": {"valence": -6.623, "conduction": -4.838}, "HSE06": {"valence": -6.923, "conduction": -4.655}, "HSE06_with_spin_orbit_shift": {"valence": -6.786, "conduction": -4.675}}, "edges_in_this_cell's_zone": ["Γ", "0.45 Å⁻¹ from Γ"], "gap_eV": 2.111, "least_direct_gap_eV": 2.29, "vacuum_rise_from_far_to_facing_side_eV": 0.744, "before_relaxing": {"symbols": ["S", "Pt", "Se"], "cell": [[3.4463, 0.0, 0.0], [-1.72315, 2.984583, 0.0], [0.0, 0.0, 16.970596]], "positions": [[-0.0, 1.989722, 7.0], [0.0, 0.0, 8.359818], [1.72315, 0.994861, 9.970596]]}, "relaxed": {"symbols": ["S", "Pt", "Se"], "cell": [[3.606292, 0.0, 0.0], [-1.803146, 3.12314, 0.0], [0.0, 0.0, 16.576884]], "positions": [[-0.0, 2.082093, 7.0], [-0.0, 0.0, 8.224162], [1.803146, 1.041047, 9.576884]]}}, "alignment": "type II, with electrons in PtSeS and holes in MoSeTe, 0.59 eV apart", "barriers_from_first_into_second_eV": {"electron": -1.001, "hole": 1.52}, "stack": {"principal_strains": [[0.006, 0.006], [-0.0059, -0.0059]], "spacing_A": 3.586, "rigid_binding_meV_per_A2": 16.47, "rise_of_second_sheet_by_the_dipole_eV": 0.279, "before_relaxing": {"symbols": ["Se", "Mo", "Te", "Se", "Mo", "Te", "Se", "Mo", "Te", "Se", "Mo", "Te", "Se", "Mo", "Te", "Se", "Mo", "Te", "Se", "Mo", "Te", "Se", "Mo", "Te", "Se", "Mo", "Te", "Se", "Mo", "Te", "Se", "Mo", "Te", "Se", "Mo", "Te", "Se", "Mo", "Te", "S", "Pt", "Se", "S", "Pt", "Se", "S", "Pt", "Se", "S", "Pt", "Se", "S", "Pt", "Se", "S", "Pt", "Se", "S", "Pt", "Se", "S", "Pt", "Se", "S", "Pt", "Se", "S", "Pt", "Se", "S", "Pt", "Se", "S", "Pt", "Se"], "cell": [[12.418632, 0.0, 0.0], [-6.209316, 10.75485, 0.0], [0.0, 0.0, 23.52736]], "positions": [[-1.432918, 8.548727, 7.0], [-2.865838, 9.927554, 8.606471], [-1.432918, 8.548727, 10.458476], [1.910559, 7.721431, 7.0], [0.47764, 9.100258, 8.606471], [1.910559, 7.721431, 10.458476], [5.254037, 6.894134, 7.0], [3.821118, 8.272962, 8.606471], [5.254037, 6.894134, 10.458476], [8.597515, 6.066838, 7.0], [7.164596, 7.445666, 8.606471], [8.597515, 6.066838, 10.458476], [-0.477639, 5.239542, 7.0], [-1.910559, 6.618369, 8.606471], [-0.477639, 5.239542, 10.458476], [2.865839, 4.412246, 7.0], [1.432919, 5.791073, 8.606471], [2.865839, 4.412246, 10.458476], [6.209317, 3.58495, 7.0], [4.776397, 4.963777, 8.606471], [6.209317, 3.58495, 10.458476], [9.552794, 2.757653, 7.0], [8.119875, 4.136481, 8.606471], [9.552794, 2.757653, 10.458476], [0.47764, 1.930357, 7.0], [-0.955279, 3.309185, 8.606471], [0.47764, 1.930357, 10.458476], [3.821118, 1.103061, 7.0], [2.388199, 2.481889, 8.606471], [3.821118, 1.103061, 10.458476], [7.164596, 0.275765, 7.0], [5.731676, 1.654592, 8.606471], [7.164596, 0.275765, 10.458476], [4.298758, 10.203319, 7.0], [9.075154, 0.827296, 8.606471], [4.298758, 10.203319, 10.458476], [-4.776396, 9.376023, 7.0], [0.0, 0.0, 8.606471], [-4.776396, 9.376023, 10.458476], [8.589088, 0.17, 13.950476], [9.623974, 1.962475, 15.174638], [7.554202, 1.962475, 16.52736], [5.48443, 5.547425, 13.950476], [6.519316, 7.3399, 15.174638], [4.449544, 7.3399, 16.52736], [5.48443, 1.962475, 13.950476], [6.519316, 3.75495, 15.174638], [4.449544, 3.75495, 16.52736], [-0.724886, 9.132376, 13.950476], [6.519316, 0.17, 15.174638], [4.449544, 0.17, 16.52736], [2.379772, 7.339901, 13.950476], [3.414658, 9.132375, 15.174638], [1.344886, 9.132375, 16.52736], [2.379772, 3.75495, 13.950476], [3.414658, 5.547425, 15.174638], [1.344886, 5.547425, 16.52736], [2.379772, 0.17, 13.950476], [3.414658, 1.962475, 15.174638], [1.344886, 1.962475, 16.52736], [-0.724886, 5.547425, 13.950476], [0.31, 7.3399, 15.174638], [-1.759772, 7.3399, 16.52736], [-0.724886, 1.962475, 13.950476], [0.31, 3.75495, 15.174638], [-1.759772, 3.75495, 16.52736], [5.48443, 9.132376, 13.950476], [0.31, 0.17, 15.174638], [10.65886, 0.17, 16.52736], [-3.829544, 7.339901, 13.950476], [-2.794658, 9.132375, 15.174638], [-4.86443, 9.132375, 16.52736], [8.589088, 3.75495, 13.950476], [-2.794658, 5.547425, 15.174638], [7.554202, 5.547425, 16.52736]]}, "relaxed": {"symbols": ["Se", "Mo", "Te", "Se", "Mo", "Te", "Se", "Mo", "Te", "Se", "Mo", "Te", "Se", "Mo", "Te", "Se", "Mo", "Te", "Se", "Mo", "Te", "Se", "Mo", "Te", "Se", "Mo", "Te", "Se", "Mo", "Te", "Se", "Mo", "Te", "Se", "Mo", "Te", "Se", "Mo", "Te", "S", "Pt", "Se", "S", "Pt", "Se", "S", "Pt", "Se", "S", "Pt", "Se", "S", "Pt", "Se", "S", "Pt", "Se", "S", "Pt", "Se", "S", "Pt", "Se", "S", "Pt", "Se", "S", "Pt", "Se", "S", "Pt", "Se", "S", "Pt", "Se"], "cell": [[12.418632, 0.0, 0.0], [-6.209316, 10.75485, 0.0], [0.0, 0.0, 23.63442]], "positions": [[-1.43389, 8.548972, 7.000857], [-2.867494, 9.928239, 8.601178], [-1.436987, 8.544523, 10.441519], [1.91064, 7.722268, 7.000308], [0.474812, 9.101819, 8.598126], [1.905213, 7.725127, 10.437198], [5.254826, 6.894697, 7.000782], [3.821353, 8.274713, 8.599838], [5.252718, 6.897171, 10.447023], [8.596012, 6.066722, 7.001111], [7.164825, 7.445782, 8.601939], [8.597789, 6.060743, 10.446145], [-0.477784, 5.239076, 7.0], [-1.911944, 6.616707, 8.59774], [-0.474786, 5.236193, 10.434812], [2.867077, 4.411511, 7.00027], [1.434087, 5.791768, 8.595694], [2.870175, 4.417615, 10.440382], [6.209565, 3.585034, 7.000848], [4.778884, 4.96542, 8.599721], [6.210651, 3.585702, 10.450933], [9.552416, 2.756874, 7.000831], [8.12024, 4.134699, 8.600711], [9.554671, 2.754649, 10.447873], [0.478211, 1.928927, 7.00076], [-0.954468, 3.306313, 8.598302], [0.483126, 1.9315, 10.445295], [3.821081, 1.103424, 7.001084], [2.389838, 2.482411, 8.59994], [3.822953, 1.104651, 10.449288], [7.164841, 0.277045, 7.001397], [5.731168, 1.65585, 8.601173], [7.160008, 0.276648, 10.448366], [4.29964, 10.204045, 7.00124], [9.074343, 0.826653, 8.601252], [4.296014, 10.205579, 10.448757], [-4.777306, 9.376391, 7.001415], [0.000284, -0.000433, 8.602653], [-4.776396, 9.37457, 10.449893], [8.590898, 0.171328, 14.028408], [9.623193, 1.962677, 15.263795], [7.554507, 1.964039, 16.63442], [5.484664, 5.542057, 14.028961], [6.518655, 7.339618, 15.262202], [4.450038, 7.3402, 16.63162], [5.486242, 1.96165, 14.026697], [6.518587, 3.754418, 15.264404], [4.450073, 3.752214, 16.633596], [-0.718637, 9.136818, 14.034525], [6.520404, 0.170997, 15.266145], [4.450697, 0.169757, 16.633374], [2.385012, 7.336238, 14.038184], [3.415877, 9.133501, 15.263859], [1.34641, 9.133112, 16.632767], [2.377258, 3.749894, 14.035074], [3.415477, 5.546383, 15.267366], [1.344828, 5.546628, 16.633161], [2.378933, 0.171167, 14.027114], [3.414868, 1.96052, 15.263774], [1.345352, 1.962355, 16.631433], [-0.728972, 5.550599, 14.039985], [0.310027, 7.340261, 15.267205], [-1.759929, 7.341213, 16.632128], [-0.730554, 1.962873, 14.030046], [0.309029, 3.754323, 15.265964], [-1.761231, 3.754734, 16.632872], [5.486098, 9.130051, 14.027431], [0.310229, 0.169578, 15.262757], [10.658711, 0.170986, 16.632141], [-3.828529, 7.343631, 14.029908], [-2.795036, 9.133108, 15.263193], [-4.864279, 9.131566, 16.630142], [8.585239, 3.75688, 14.028556], [-2.796509, 5.548005, 15.267059], [7.552045, 5.546966, 16.633557]]}}, "run_times": ["r²SCAN+rVV10 relaxation of a free sheet in VASP, on 9×9 k-points, 2 runs (3 atoms): 276 to 334 s each on 16 vCPUs (Intel Xeon).", "r²SCAN and HSE06 bands of a free sheet in VASP, on 18×18 k-points, 2 runs (3 atoms): 274 to 312 s each on 16 vCPUs (AMD EPYC, Intel Xeon).", "r²SCAN bands of a free sheet with spin–orbit coupling in VASP, on 36×36 k-points, 2 runs (3 atoms): 374 to 416 s each on 16 vCPUs (Intel Xeon).", "r²SCAN+rVV10 search for the stack's spacing in VASP, on 2×2 k-points (75 atoms): 2,426 s on 60 vCPUs (Intel Xeon).", "r²SCAN+rVV10 relaxation of the stack in VASP, on 2×2 k-points (75 atoms): 1,764 s on 60 vCPUs (Intel Xeon).", "r²SCAN+rVV10 energy and dipole of the stack in VASP, on 2×2 k-points (75 atoms): 1,282 s on 60 vCPUs (Intel Xeon).", "r²SCAN+rVV10 energy and dipole of the stack's lower sheet in VASP, on 2×2 k-points (39 atoms): 1,812 s on 60 vCPUs (AMD EPYC).", "r²SCAN+rVV10 energy and dipole of the stack's upper sheet in VASP, on 2×2 k-points (36 atoms): 329 s on 60 vCPUs (Intel Xeon)."]}